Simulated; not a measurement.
{"formula": "Ba3Zn9Ga2", "space_group": "Immm", "property": "optical response and colour of a metal", "method": {"name": "r²SCAN", "program": "dft", "known_error": "In our tests on 21 metals, its reflectance near 633 nm missed the measured one by 4 percentage points in the median, but by 19 to 28 in copper, TiN and AuAl₂, and in an earlier test by 38 in VN."}, "notes": ["The spectrum is that of independent particles, without local fields or spin–orbit coupling. The free electrons' damping isn't calculated, but taken as 0.1 eV. The transitions between bands are smeared by 0.1 eV, and their lifetimes, which would smooth peaks and dips, are left out.", "A reflectance is a flat surface's at normal incidence, and the colour is that of its mirror reflection in daylight. They and ε are means over polarisations. The film is free-standing and has that mean ε, and the sunlight is AM1.5G. The sphere is far smaller than the wavelength, and a value for a range is a mean over photon energy. The dip is the lowest clear local minimum from 390 to 750 nm, and its place is only rough.", "The lowest plasmon is taken as the first energy at which ε₁ rises through zero with an ε₂ under 2, or under 5 if that zero is sharp. The strongest peak of energy loss can lie far higher. Over 8 eV ε₁ often grazes zero, so the plasmon can be many eV wide, and another zero could have counted. Its energy hasn't been tested against measurement."], "caution": "The crystal's structure or ground state is in some doubt; see the notes after the results.", "structure": {"cell": {"a": 4.337, "b": 8.174, "c": 18.628}, "sites": [["Ba", "2a", 0, 0, 0], ["Ba", "4i", 0, 0, 0.2535], ["Zn", "2d", 0.5, 0, 0.5], ["Zn", "8l", 0, 0.3352, 0.1185], ["Zn", "8l", 0, 0.3387, 0.3768], ["Ga", "4h", 0, 0.17, 0.5]], "relaxed_in": "r²SCAN", "starting_structure": "a calculated one from the Alexandria database"}, "values": {"unscreened_plasma_energy_of_free_electrons_eV": 3.4, "least_unscreened_plasma_energy_over_polarisations_eV": 2.09, "polarisation_of_plasmon_and_onset": "along a", "lowest_plasmon_eV": 10.19, "interband_onset_eV": null, "reflectance_percent": {"450 nm": 50, "550 nm": 57, "633 nm": 59, "650 nm": 60}, "permittivity_at_633_nm": {"ε1": -6.8, "ε2": 17}, "dip_in_reflectance": {"wavelength_nm": 460, "reflectance_percent": 50}, "interband_ε2": {"0.5 eV": 93, "0.75 eV": 55, "1 eV": 38, "1.25 eV": 26, "1.5 eV": 24, "2 eV": 17, "3 eV": 15, "5 eV": 3.2}, "plasmonic_quality_−ε1/ε2_at_633_nm": 0.39, "colour_CIELAB": {"L*": 80, "a*": 0, "b*": 5, "C*": 5}, "sunlight_absorbed_by_an_opaque_piece_percent": 36, "daylight_through_a_10_nm_film_percent": 29, "width_of_hyperbolic_range_eV": 0.0, "absorption_of_a_small_sphere_in_water_um2_per_um3": {"400 to 700 nm": 17, "700 to 1350 nm": 5.1}, "mean_interband_ε2_from_800_to_2500_nm": 42}, "ground_state": {"method": "r²SCAN", "program": "dft", "energy_above_hull_meV_per_atom": 133, "magnetic_order": "none"}, "notes_on_the_results": {"notes": ["The free electrons' plasma energy is 3.40 eV (4.1 along a, 3.7 along b and 2.1 along c). The plasmon is given for light polarised along a, where the crystal conducts best. With the transitions between bands, the lowest plasmon lies at 10.19 eV, where that polarisation's ε₁ rises through zero and ε₂, with the free electrons' part, is 0.64.", "Up to 8 eV, the mean ε₂ of the transitions between bands has a local peak of 15 at 3.0 eV. For light polarised along a, the ε₂ of the transitions between bands is already over 1 at 0.3 eV, the lowest energy that is looked at, so no onset is given. A clear window, in which it stays under 1 just above the plasmon, is looked for only where the plasmon lies under 5 eV.", "At 633 nm, by axis, ε is −12 + 22i along a, −4.1 + 10i along b and −3.7 + 20i along c. Depending on the polarisation, it reflects 68% along a, 53% along b and 58% along c, a contrast of 15 points.", "The absorption of a small sphere of it in water has no strong, clear peak between 0.5 and 5 eV, but rises to 162 μm² per μm³ by 5 eV. The sphere's plasmon needs ε₁ near −3.5 and a small ε₂.", "From 2.22 eV to 3.02 eV, ε₁ is negative for one polarisation and positive for another, and that is the widest of several such stretches. But to count as hyperbolic it has to be larger in size than ε₂ in both, and no such range is 0.05 eV wide. Within that stretch it comes nearest at 2.56 eV, where ε is −8.0 + 11i along a, 2.8 + 12i along b and −4.3 + 12i along c.", "The remaining notes are on the crystal's structure and ground state.", "The crystal's relaxation moved far from the starting structure.", "Started from a learned potential's guess instead, DFT relaxes the crystal into another form, with space group Immm and 22.82 Å³ per atom, which is 17 meV per atom lower, and which the energy above the hull doesn't count."]}, "run_times": {"this_property": ["r²SCAN single point with independent-particle optics (14 atoms, 200 k-points, 100-point k-mesh for the optics, 191 bands, k·p interpolation between the k-points): 4.9 min on 4 vCPUs (Intel Xeon)."]}}